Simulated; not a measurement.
{"formula": "Y5Bi4As", "space_group": "I4/mmm", "property": "electric field gradients and quadrupole couplings", "method": {"name": "r²SCAN+rVV10", "program": "dft", "known_error": "In our tests on 74 crystals, 83 quadrupole couplings of various elements lay typically 10% from the measured ones, and within 25% four times in five, though small ones can be far off."}, "notes": ["The gradients are for atoms at rest. Vzz is the tensor's principal value of largest size. A coupling is the size of eQVzz/h, for the isotope's tabulated quadrupole moment Q (Stone, IAEA, INDC(NDS)-0833, 2021, and for Bi arXiv:2503.19488). A site's number counts its element's sites in the structure's order. The gradients are calculated with harder PAW data than usual, which can change the gradients at elements other than Bi by about a tenth.", "Spin–orbit coupling is left out, which can move the gradients at and beside Bi. In our tests it moved some heavy elements' by next to nothing, and Bi's in Bi₂Se₃ by over half."], "caution": "Some of these results are doubtful; see the notes after them.", "values": {"sites": {"Y1": {"Vzz_1e21_V_per_m2": -3.53, "asymmetry": 0.0}, "Y2": {"Vzz_1e21_V_per_m2": 1.39, "asymmetry": 0.0}, "Y3": {"Vzz_1e21_V_per_m2": -0.46, "asymmetry": 0.0}, "Bi1": {"Vzz_1e21_V_per_m2": -1.87, "asymmetry": 0.0, "Vzz_axis": "along c (towards a neighbouring Y)", "isotope": "209Bi", "quadrupole_coupling_size_MHz": 19.1, "highest_NQR_line_MHz": 3.18}, "Bi2": {"Vzz_1e21_V_per_m2": 6.8, "asymmetry": 0.0, "Vzz_axis": "along c (towards a neighbouring Y)", "isotope": "209Bi", "quadrupole_coupling_size_MHz": 69.4, "highest_NQR_line_MHz": 11.6}, "As": {"Vzz_1e21_V_per_m2": -5.39, "asymmetry": 0.0, "isotope": "75As", "quadrupole_coupling_size_MHz": 40.6, "highest_NQR_line_MHz": 20.3}}}, "structure": {"cell": {"a": 4.389, "c": 30.969}, "sites": [["Y", "2a", 0, 0, 0], ["Y", "4e", 0, 0, 0.2006], ["Y", "4e", 0, 0, 0.4068], ["Bi", "4e", 0, 0, 0.0993], ["Bi", "4e", 0, 0, 0.3025], ["As", "2b", 0, 0, 0.5]], "relaxed_in": "r²SCAN+rVV10", "starting_structure": "a calculated one from the Alexandria database"}, "ground_state": {"method": "r²SCAN+rVV10", "program": "dft", "energy_above_hull_meV_per_atom": 36, "magnetic_order": "none"}, "notes_on_the_results": {"notes": ["By Löwdin's projections, Bi1's p orbital along the axis of Vzz holds 1.33 electrons, and the two across it 1.32 each on average; Bi2's p orbital along the axis of Vzz holds 1.32 electrons, and the two across it 1.32 each on average. These counts move charge from anions to cations, so they compare only between sites with like neighbours, and to about 0.03 electron. In our tests an imbalance of under 0.2 electron followed the gradient poorly.", "At Y1, Y2, Y3 and As, a coarser mesh of k-points may change the gradient by up to a quarter, or by 0.04 × 10²¹ V/m² where it is small.", "The remaining notes are on the crystal's structure and ground state.", "Spin–orbit coupling takes the ground state's density of states at the Fermi level from 0.11 to 0.15 per eV per atom."]}, "run_times": {"this_property": ["r²SCAN+rVV10 single point with electric field gradients, 2 runs (10 atoms, 800 eV cutoff): 28 s (675 k-points) and 65 s (1,323 k-points) on 16 vCPUs (AMD EPYC).", "r²SCAN+rVV10 single point (10 atoms, 288 k-points): 41 s on 4 vCPUs (AMD EPYC).", "Together these used 28 vCPU-minutes."]}}